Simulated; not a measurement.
{"formula": "Ba2Ca2BiSbN", "space_group": "I4mm", "property": "Bader charges", "method": {"name": "r²SCAN+rVV10, with Bader's analysis of the density", "program": "our DFT code", "known_error": "In our tests on over 100 crystals, our DFT code's and VASP's mean charges of an element differed by 0.01 e in the median, and by about 0.3 e at most, in perchlorates, where our DFT code's match a calculation with all the electrons."}, "notes": ["A Bader charge is not an oxidation state: in a salt it's usually smaller, and in an alloy it also counts how the atoms share the space.", "Our own script averages the atoms' charges, and gives any maximum of the density on a bond between two like atoms of a non-metal or metalloid to those atoms.", "Electrons between the atoms, as in an electride, count as an atom's unless the density has a maximum there.", "The values leave out spin–orbit coupling."], "structure": {"cell": {"a": 4.974, "c": 17.603}, "sites": [["Ba", "2a", 0, 0, 0], ["Ba", "2a", 0, 0, 0.3228], ["Ca", "4b", 0, 0.5, 0.1591], ["Bi", "2a", 0, 0, 0.7891], ["Sb", "2a", 0, 0, 0.5337], ["N", "2a", 0, 0, 0.1609]], "relaxed_in": "r²SCAN+rVV10", "starting_structure": "a calculated one from the Open Quantum Materials Database"}, "values": {"mean_charges_e": {"Ba": 1.27, "Ca": 1.39, "Bi": -1.69, "Sb": -1.81, "N": -1.82}, "mean_basin_volumes_Å3": {"Ba": 30.3, "Ca": 14.2, "Bi": 54.6, "Sb": 53.7, "N": 20.4}}, "ground_state": {"method": "r²SCAN+rVV10", "program": "our DFT code", "energy_above_hull_meV_per_atom": 64, "magnetic_order": "none"}, "run_times": {"this_property": ["Our DFT code, r²SCAN+rVV10 single point with Bader charges (7 atoms, 392 k-points): 31 s on 4 vCPUs (AMD EPYC)."]}}